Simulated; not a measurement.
{"formula": "Eu2SiO3Cl2", "space_group": "I4/m", "property": "electric field gradients and quadrupole couplings", "method": {"name": "r²SCAN", "program": "dft", "known_error": "In our tests on 74 crystals, none a known magnet or with a U, 83 quadrupole couplings lay typically 10% from the measured ones, but small ones can be far off, and in four salts with nearly degenerate d orbitals Fe's Mössbauer splittings were mostly 1.6 to 3 times too large."}, "notes": ["The gradients are for atoms at rest. Vzz is the tensor's principal value of largest size. A coupling is the size of eQVzz/h, for the isotope's tabulated quadrupole moment Q (Stone, IAEA, INDC(NDS)-0833, 2021). A site's number counts its element's sites in the structure's order.", "Spin–orbit coupling is left out, which can move the gradients at and beside Eu. In our tests it moved some heavy elements' by next to nothing, and Bi's in Bi₂Se₃ by over half.", "We haven't compared a gradient at Eu with measurement, so the known error doesn't cover it.", "The gradients are those of the magnetic state, whose order, uneven filling of the orbitals or slight distortion can give a site a gradient or an asymmetry that the structure's symmetry forbids. Where it makes a site's atoms differ, the largest is given. An NQR line leaves out the hyperfine field of that order, which would split it.", "The remaining notes are on the crystal's structure and ground state.", "r²SCAN can make the volume of a compound of divalent Eu 5% too small.", "r²SCAN puts europium's filled 4f states too high, so the real gap may be much wider than r²SCAN's.", "r²SCAN can choose the wrong magnetic order, or give one to a crystal that really has none."], "values": {"sites": {"Eu": {"Vzz_1e21_V_per_m2": 17.8, "asymmetry": 0.65, "isotope": "151Eu", "quadrupole_coupling_size_MHz": 389, "highest_NQR_line_MHz": 109}, "Si": {"Vzz_1e21_V_per_m2": -4.71, "asymmetry": 0.41}, "O1": {"Vzz_1e21_V_per_m2": 8.46, "asymmetry": 0.04, "isotope": "17O", "quadrupole_coupling_size_MHz": 5.24, "highest_NQR_line_MHz": 1.57}, "O2": {"Vzz_1e21_V_per_m2": 4.22, "asymmetry": 0.09, "isotope": "17O", "quadrupole_coupling_size_MHz": 2.61, "highest_NQR_line_MHz": 0.782}, "Cl1": {"Vzz_1e21_V_per_m2": -3.38, "asymmetry": 0.0, "Vzz_axis": "along c", "isotope": "35Cl", "quadrupole_coupling_size_MHz": 6.68, "highest_NQR_line_MHz": 3.34}, "Cl2": {"Vzz_1e21_V_per_m2": -4.8, "asymmetry": 0.0, "Vzz_axis": "along c", "isotope": "35Cl", "quadrupole_coupling_size_MHz": 9.47, "highest_NQR_line_MHz": 4.74}, "Cl3": {"Vzz_1e21_V_per_m2": -2.97, "asymmetry": 0.26, "Vzz_axis": "at right angles to c", "isotope": "35Cl", "quadrupole_coupling_size_MHz": 5.86, "highest_NQR_line_MHz": 2.96}}}, "structure": {"cell": {"a": 11.147, "c": 9.49}, "sites": [["Eu", "16i", 0.082, 0.2503, 0.2274], ["Si", "8h", 0.3171, 0.4042, 0], ["O", "8h", 0.3357, 0.5512, 0], ["O", "16i", 0.1282, 0.7542, 0.353], ["Cl", "4d", 0, 0.5, 0.25], ["Cl", "4e", 0, 0, 0.204], ["Cl", "8h", 0.1012, 0.7491, 0]], "relaxed_in": "r²SCAN", "starting_structure": "a measured one from the Crystallography Open Database"}, "ground_state": {"method": "r²SCAN", "program": "dft", "energy_above_hull_meV_per_atom": 0, "magnetic_order": "ferromagnetic"}, "notes_on_the_results": {"notes": ["By Löwdin's projections, Cl1's p orbital along the axis of Vzz holds 1.87 electrons, and the two across it 1.79 each on average; Cl2's p orbital along the axis of Vzz holds 1.88 electrons, and the two across it 1.78 each on average; Cl3's p orbital along the axis of Vzz holds 1.86 electrons, and the two across it 1.80 each on average. These counts move charge from anions to cations, so they compare only between sites with like neighbours, and to about 0.03 electron. In our tests an imbalance of under 0.2 electron followed the gradient poorly."]}, "run_times": {"this_property": ["r²SCAN single point with electric field gradients (32 atoms, 4×4×4 k-mesh, spin-polarised): 57 s on 16 vCPUs (AMD EPYC).", "r²SCAN single point (32 atoms, 4×4×4 k-mesh, spin-polarised): 72 s on 16 vCPUs (AMD EPYC).", "Together these used 34 vCPU-minutes."]}}